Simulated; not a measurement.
{"title": "Diffusion of Ga through IrSi, by Si vacancies", "series": ["Ga in silicides, on a non-metal's site", "Guests in IrSi, on the Si site"], "method": "Plane-wave PAW DFT in our DFT code, in a neutral periodic cell of the ideal crystal, of fixed size, at 0 K, with no zero-point energy or spin–orbit coupling. The learned potential PET-OMat-S 1.0 proposed starting structures, and gives none of the values. r²SCAN relaxed them with quicker settings: a 2×2×2 k-mesh, a smearing of 0.2 eV, coarser grids, larger cores for a host's late metals, and plane waves that fade out around 390 eV. r²SCAN's energies are single points at those structures, on a 6×6×5 mesh (interpolated from a coarser one) with that cutoff at 570 eV and a search for lower electronic and magnetic states, and are extrapolated from a smearing of 0.1 eV to none. PBEsol, RPBE and optB86b-vdW gave single points on the coarse mesh, with spin only where r²SCAN has moments and with those structures stretched to each one's own lattice, and take r²SCAN's correction for the mesh.", "search": "The potential found 27 forms and tried 96 paths between them. r²SCAN then made 20 relaxations, screened the saddles that could matter by single points, and made 11 climbing-image elastic bands, from bent starts. No saddle's vibrations were calculated. The search allows one vacancy, within 4.9 Å of the guest, and at most one host atom on a wrong site, so it leaves out clusters of vacancies. This is diffusion through the perfect lattice, while in a real film grain boundaries are often much faster.", "definitions": "The migration barrier is the highest saddle of the lowest path found on which the guest can travel without end, over the defect's lowest form. The pair has to travel as a whole, so the vacancy must also get round the guest, or leave it and come back. A binding energy is positive where the two attract. The activation energies are the highest saddle over the lone guest on its site, with and without the cost of making the vacancy, and hold at low temperature while few guests are paired. But where a vacancy costs less than the binding energy, most guests on these sites are paired in equilibrium, so the one with equilibrium vacancies counts from the pair, and equals the migration barrier. Clusters aren't allowed for. A guest that prefers another sort of site has to pay that difference too. A removed host atom goes to a reservoir at either of two limits. Each is where the host meets that pure element (face-centred cubic Ir; diamond-cubic Si) or, if that comes first, where the other element's vacancies cost nothing. Each method has its own limits, which are named as in r²SCAN. These are outer bounds, which ignore antisites, the host's other compounds and any that the guest would form. A relaxation volume is by how much the defect would swell the crystal at a fixed shape (which the bulk modulus also assumes), and directions are on the conventional cell's three axes.", "known_errors": "Against measurements, the main method's activation energies with equilibrium vacancies, taken at a pure element's chemical potential or midway between the two and not at these records' narrower limits, were 51% off on average (2.25 eV, and at worst 101% too high, for Mo in MoSi₂) for 10 cases in TiC, ZrC, NbC, NiAl, MoSi₂, TiSi₂, CoSi₂ and TiN, and 9 were too high. That misses our mark for the values. The other functionals erred alike. The cell's size and the search's limits explain a part. The rest, which wasn't tested, is probably that real samples are off stoichiometry, and diffuse by clusters of defects or along boundaries. So diffusion in a real film may be many decades faster. The barrier wasn't checked apart from the other terms. In tests, a final mesh 1.6 times as dense moved 9 barriers by 0.01 eV on average (0.4% of their size, and 0.03 eV at most), and 21 vacancies' formation energies by 0.03 eV on average (1.4% of their size, and 0.13 eV at most). Cells of twice the size moved 14 barriers by 0.09 eV on average (3.0% of their size, and 0.39 eV at most), and 12 vacancies' formation energies by 0.07 eV on average (2.3% of their size, and 0.29 eV at most). VASP in our DFT code's place moved 7 barriers by 0.01 eV on average (0.3% of their size, and 0.02 eV at most), and 4 vacancies' formation energies by 0.01 eV on average (0.3% of their size, and 0.02 eV at most). The search can miss a lower path or form. Of 53 routes that a test searched again, twice as hard and with other potentials, 4 ended with a saddle or a resting form over 0.1 eV lower, and 2 with one that much higher, by up to 23% of the barrier. Binding energies are less sure in proportion. The denser mesh moved 7 of them by 0.03 eV on average (9% of their size, and 0.06 eV at most), and the larger cells moved 10 by 0.04 eV (10%, and 0.14 eV at most).", "host": {"name": "IrSi", "structure": "MnP type", "space_group": "Pnma (62)", "r²SCAN lattice constants, Å": [5.54, 3.259, 6.265], "r²SCAN bulk modulus, GPa": 242, "supercell": "96 sites, at least 11.61 Å from their images", "formation energy, eV per atom": {"r²SCAN": -0.73, "PBEsol": -0.73, "RPBE": -0.66, "optB86b-vdW": -0.65}, "r²SCAN mean Bader charges, e": {"Ir": -1.32, "Si": 1.32}, "r²SCAN chemical potentials, in eV from the pure elements'": {"Ir-rich": {"Ir": 0.0, "Si": -1.46}, "Si-rich": {"Ir": -1.46, "Si": 0.0}}}, "values": {"migration barrier, eV": {"r²SCAN": 1.17, "PBEsol": 1.16, "RPBE": 1.1, "optB86b-vdW": 1.14}, "vacancy's formation energy, eV": {"against pure Si": {"PBEsol": 3.62, "RPBE": 3.24, "optB86b-vdW": 3.47}, "Ir-rich": {"PBEsol": 2.17, "RPBE": 1.91, "optB86b-vdW": 2.17}, "Si-rich": {"PBEsol": 3.62, "RPBE": 3.24, "optB86b-vdW": 3.47}}, "activation energy with equilibrium vacancies, eV": {"Ir-rich": {"PBEsol": 3.23, "RPBE": 2.85, "optB86b-vdW": 3.18}, "Si-rich": {"r²SCAN": 4.54, "PBEsol": 4.69, "RPBE": 4.18, "optB86b-vdW": 4.48}}, "binding energy of the lowest pair, eV": {"r²SCAN": 0.15, "PBEsol": 0.09, "RPBE": 0.15, "optB86b-vdW": 0.13}, "activation energy at a fixed concentration of vacancies, eV": {"r²SCAN": 1.02, "PBEsol": 1.07, "RPBE": 0.94, "optB86b-vdW": 1.01}, "r²SCAN binding energy of a pair 4.87 Å apart, partly with the quicker settings, eV": 0.04, "the path's highest hop that moves the guest": {"in which": "the guest moves 2.45 Å", "its top over the lowest pair, eV": {"r²SCAN": 0.81, "PBEsol": 0.74, "RPBE": 0.68, "optB86b-vdW": 0.72}}, "directions": "That barrier is for travel along [0 1 0] or any equivalent. A vacancy that goes further than 4.9 Å from the guest wasn't tried, and might open more directions at that barrier.", "migration barrier in all three dimensions (an upper bound), eV": {"r²SCAN": 1.74, "PBEsol": 1.82, "RPBE": 1.63, "optB86b-vdW": 1.68}}, "rates": {"about": "Each is log₁₀ of a rate in s⁻¹, as ν exp(−E/kT) with that functional's energy. ν is 8.5 THz, the frequency in a sine-shaped well of the limiting hop's r²SCAN height, length and mass. That leaves out the entropy and the number of equivalent hops, which can add two or more decades, and an error of 0.1 eV is 0.75 decades at 400 °C.", "one pair's passages over the highest saddle": {"100 °C": {"r²SCAN": -2.9, "PBEsol": -2.7, "RPBE": -1.9, "optB86b-vdW": -2.4}, "400 °C": {"r²SCAN": 4.2, "PBEsol": 4.3, "RPBE": 4.7, "optB86b-vdW": 4.4}, "800 °C": {"r²SCAN": 7.4, "PBEsol": 7.5, "RPBE": 7.8, "optB86b-vdW": 7.6}}}, "the lowest form, in r²SCAN": {"form": "The guest is on a site of Si, 0.15 Å from its centre. Empty site: Si (2.6 Å from the guest).", "guest's nearest atoms' distances, Å": {"Ir": [2.52, 2.52, 2.53, 2.55, 2.62, 2.76], "Si": [2.66, 2.98]}, "guest's Bader charge, e": 0.7, "guest's Bader volume, Å³": 11.9, "guest's moment, μB": 0.0, "relaxation volume, Å³": -1.9, "atoms around the guest (x y z from it, Å)": "Ir 1.87 0.13 -1.68; Ir -0.99 1.76 1.52; Ir -0.96 -1.60 1.70; Ir -0.91 0.16 -2.37; Ir 1.82 -1.60 1.00; Si -1.95 1.66 -0.74; Ir 1.81 1.84 0.95; Si -0.01 -2.98 -0.02; Si 0.06 3.35 0.03"}, "the highest saddle, in r²SCAN": {"on a hop in which": "an atom of Si moves 1.66 Å", "that atom's nearest atoms' distances, Å": {"Ir": [2.32, 2.36, 2.38, 2.4, 2.94], "Ga": [2.41], "Si": [2.91]}, "guest's nearest atoms' distances, Å": {"Si": [2.41, 3.04], "Ir": [2.44, 2.52, 2.54, 2.58, 2.6, 2.68]}, "guest's Bader charge, e": 0.67, "guest's Bader volume, Å³": 11.2, "guest's moment, μB": 0.0, "relaxation volume, Å³": 0.9, "atoms around the guest (x y z from it, Å)": "Si -2.29 0.66 -0.39; Ir 1.65 0.08 -1.80; Ir 1.58 -1.74 0.90; Ir -1.23 -1.58 1.56; Ir 1.57 1.85 0.87; Ir -1.25 1.71 1.50; Ir -1.19 0.08 -2.39; Si -0.27 -3.02 -0.13; Si -0.25 3.21 -0.12; Si 2.51 0.06 2.23"}, "path": {"about": "Energies here are r²SCAN's with the quicker settings, over form A, which is the lowest with the final ones. These hops can be repeated without end, and each round advances the guest by 1.63 Å along [0 1 0] on average.", "forms": {"A": {"energy, eV": 0.0, "form": "The guest is on a site of Si, 0.15 Å from its centre. Empty site: Si (2.6 Å from the guest)."}, "B": {"energy, eV": 0.93, "form": "The guest is on a site of Si, 0.27 Å from its centre. Empty or shared sites: Si (2.9 Å from the guest), Si (2.9 Å from the guest). An atom of Si (2.4 Å from the guest) lies off the sites, 2.35 Å from an atom of Ir."}}, "hops": [{"from": "A", "to": "B", "in which": "an atom of Si moves 1.66 Å", "top, eV": 1.15}, {"from": "B", "to": "A", "in which": "an atom of Si moves 1.66 Å", "top, eV": 1.15}, {"from": "A", "to": "A", "in which": "the guest moves 2.45 Å", "top, eV": 0.83}]}, "run_times": ["r²SCAN relaxation of the perfect supercell, in our DFT code (96 atoms): 40 s on 16 vCPUs (AMD EPYC).", "r²SCAN single points at the full cutoff, on the fine mesh with a search for lower electronic states, and on the coarse mesh, in our DFT code, 10 runs (95 to 96 atoms): 32 to 45 s each on one H100.", "single points in PBEsol, RPBE, optB86b-vdW, in our DFT code, 4 runs (95 to 96 atoms): 10 to 32 s each on one H100.", "relaxations of a reference crystal or molecule in each functional, in our DFT code, 8 runs (1 to 8 atoms): 8 to 117 s each on 8 vCPUs (AMD EPYC, AMD EPYC 9755).", "a search for forms and paths with the learned potential PET-OMat-S 1.0, which only proposes structures (95 atoms): 528 s on 8 vCPUs (Intel Xeon).", "a stretch of the search for the lowest path, which is many r²SCAN relaxations and elastic bands, in our DFT code (95 atoms): 147 s on one H100.", "a search for single sites' forms with the learned potential PET-OMat-S 1.0, which only proposes structures, 2 runs (95 to 96 atoms): 51 to 325 s each on 4 vCPUs (AMD EPYC).", "r²SCAN relaxations of one site, in our DFT code, 2 runs (95 to 96 atoms): 56 to 155 s each on 8 vCPUs (AMD EPYC, AMD EPYC 9755)."]}